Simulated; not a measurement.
{"material": "amorphous ZrO₂", "defect": "P in place of O", "method": "These results are calculated by density functional theory, in the hybrid HSE06 unless a key names another functional. The film is modelled by 6 periodic cells, with no surface, which were chosen from 12 for a low energy and a wide gap. First the learned potential PET-MAD-S 1.6 quenched them from the melt at about 70 K/ps, with springs to keep hot anions from pairing. r²SCAN then aged each by keeping whichever of over 100 local disturbances lowered it, and r²SCAN+rVV10 relaxed it to zero stress. Plain r²SCAN then relaxed its atoms once more. Each site is a random O atom of a cell. The film only relaxes about the defect, and isn't melted or annealed with it, so an impurity that was there during growth may be bonded otherwise. Our plane-wave PAW DFT code relaxed each charge at fixed volume and spin, first in r²SCAN (500 eV) from distorted starts and from the neighbouring charges' structures, and then in HSE06 (450 eV) from the best of those, at Γ. Spin–orbit coupling and zero-point motion are left out. Charged cells have Kumagai and Oba's correction, and vertical levels that of Gake et al., both in our own code, with the film's dielectric constants from perturbation theory in r²SCAN, at Γ in one to three of its cells.", "known_error": "In our tests, mostly on vacancies, H and main-group guests in oxides and nitrides, a site's thermodynamic level in HSE06 moved by 0.05 eV in VASP at the same structures (root mean square), by 0.2 in a cell four times as large, and by 0.2 with 60% more starts, which moved a mean of six sites by 0.1. Most hardly moved, and a few by 1 eV or more. Those starts moved HSE06's vertical levels by 0.4 eV, and formation energies in both HSE06 and r²SCAN by 0.2, apart from two sites in Si₃N₄. Where we compared them, HSE06's gaps of such cells lay from about 1.5 eV under measured ones (SiO₂ and AlN) to about 1 over (Nb₂O₅), so whether a level near an edge is in a real film's gap isn't settled.", "check_against_measurements": "In HSE06, eleven vertical levels in amorphous oxides were 0.9 eV from measured absorption, photoemission and detrapping energies (root mean square), which misses our bar of 0.6, though an absorption also has the attraction that these leave out. The error in a change was 1.2 eV, against 2.1 for predicting none. HSE06's thermodynamic levels in two silicate glasses failed against redox potentials in melts: under 80% of pairs were in order, and changes were worse than predicting none. A melt compensates each charge and these cells don't, and the errors follow the defect's charge, by about 1 eV for each unit.", "definitions": "A level is the Fermi level at which two relaxed charges are equal in energy, whatever barrier lies between them. A vertical level keeps the atoms of its first charge, and has no attraction between electron and hole. Each method's edges are its own highest filled and lowest empty levels of the same cell with nothing added. They can be tail states, and they and the film's own traps can lie on the miscoordinated atoms that a fast quench leaves. U is the level at which a charge gains an electron less that at which it loses one. It is given only at sites where every carrier is on or beside the defect, so its mean needn't be the difference of the mean levels. A carrier counts as spread if under about half of it lies in a sphere of 15 atoms' volume. So small a cell can't hold a shallow, hydrogen-like state. A state with no unpaired electron is spin-restricted. Each method has its own state of each charge, which is the lowest that it found, except that one with a spread carrier has to be 0.7 eV lower to count, and one with a carrier trapped elsewhere 0.5 eV. Charges that weren't tried can be lower, as the film itself can trap further carriers. A bond is any contact within 0.45 Å of the covalent radii's sum that no third atom bridges at over 80°. Formation energies have the Fermi level at the method's own valence edge, and exchange atoms with black P and O₂ molecules. They leave out what the glass itself gained, where undoing the defect shows a gain. An atom's spin or share is that in its Voronoi cell.", "charges_tried": ["+1", "0", "−1"], "site": "4 of 6", "place_angstrom": [1.54, 2.87, 5.88], "bonds_of_the_O_that_was_there_in_r2scan": "Zr at 2.03, Zr at 2.13, Zr at 2.27 Å", "the_host_cells_atoms_by_number_of_bonds_in_r2scan": {"O": {"2": 1, "3": 39, "4": 31, "5": 1}, "Zr": {"5": 1, "6": 10, "7": 18, "8": 6, "9": 1}}, "structure_before_relaxing_made_from_the_r2scan_host": {"lattice_angstrom": [[11.041, -0.107, 0.122], [-0.105, 10.782, 0.028], [0.122, 0.026, 10.953]], "positions_angstrom": {"O1": [5.51, 8.08, 8.32], "O2": [8.86, 9.59, 6.84], "O3": [7.61, 2.28, 3.08], "O4": [1.16, 2.98, 8.62], "O5": [11.15, 0.5, 3.02], "O6": [10.38, 8.75, 3.16], "O7": [1.52, 3.02, 2.98], "O8": [6.47, 6.99, 5.69], "O9": [3.62, 4.67, 4.07], "O10": [1.68, 5.75, 6.64], "O11": [10.13, 2.62, 3.97], "O12": [0.01, 10.02, 5.31], "O13": [8.97, 2.96, 6.81], "O14": [3.44, 6.19, 1.74], "O15": [5.95, 10.81, 1.0], "O16": [10.96, 1.45, 0.61], "O17": [1.36, 7.7, 2.43], "O18": [6.65, 10.37, 7.87], "O19": [3.98, 9.47, 10.57], "O20": [6.3, 4.5, 7.44], "O21": [0.98, 7.93, 10.6], "O22": [0.72, 5.46, 1.34], "O23": [4.55, 5.43, 10.55], "O24": [4.47, 9.23, 6.11], "O25": [5.47, 8.26, 1.84], "O26": [9.02, 11.32, 9.09], "O27": [6.74, 1.75, 6.03], "O28": [7.2, 5.17, 1.77], "O29": [3.93, 6.95, 5.13], "O30": [5.68, 6.32, 3.46], "O31": [2.52, 0.99, 10.52], "O32": [7.64, -1.32, 10.39], "O33": [5.76, 2.84, 0.75], "O34": [9.82, 8.29, 8.94], "O35": [1.56, 7.88, 5.03], "O36": [2.75, 9.08, 8.3], "O37": [1.91, 10.08, 1.52], "O38": [4.08, 3.5, 6.29], "O39": [7.22, 4.72, 9.86], "O40": [0.88, 5.55, 4.19], "O41": [8.94, 8.22, 0.98], "O42": [7.56, 8.13, 3.37], "O43": [6.88, 9.59, 5.28], "O44": [6.84, 4.45, 4.73], "O45": [9.06, 0.79, 5.12], "O46": [0.67, 7.89, 7.31], "O47": [8.34, 10.53, 2.71], "O48": [5.5, -0.41, 3.36], "O49": [9.83, 6.15, 10.54], "O50": [5.21, 0.97, 9.47], "O51": [3.99, 3.34, 8.91], "O52": [4.86, 1.91, 4.15], "O53": [9.47, 3.35, 9.7], "O54": [9.57, 6.08, 2.7], "O55": [1.84, 5.56, 9.3], "O56": [7.26, 2.23, 8.6], "O57": [9.19, 7.46, 5.36], "O58": [6.47, 7.07, 10.67], "O59": [8.13, 1.59, 0.54], "O60": [2.18, 0.72, 4.27], "O61": [10.13, 5.5, 7.65], "O62": [3.83, 1.21, 1.72], "O63": [4.37, 0.84, 7.04], "O64": [9.39, 4.86, 4.84], "O65": [3.43, 8.74, 3.34], "O66": [2.5, 3.34, 0.59], "O67": [10.7, 0.94, 7.19], "O68": [9.55, 3.51, 1.63], "O69": [7.68, 6.7, 8.24], "O70": [0.52, 10.59, 9.18], "O71": [4.08, 5.98, 7.49], "Zr72": [10.72, 9.62, 7.65], "Zr73": [2.8, 7.58, 6.77], "Zr74": [7.3, 9.25, 1.59], "Zr75": [3.0, 2.78, 4.47], "Zr76": [8.45, 4.33, 8.25], "Zr77": [0.15, 6.69, 9.0], "Zr78": [5.44, 2.51, 7.7], "Zr79": [7.26, 0.61, 10.04], "Zr80": [8.38, 7.53, 10.12], "Zr81": [1.66, 1.44, 1.62], "Zr82": [7.89, 3.7, 0.48], "Zr83": [10.78, 4.38, 3.03], "Zr84": [10.85, 1.71, 9.5], "Zr85": [5.32, 11.05, 5.41], "Zr86": [4.04, 9.83, 1.67], "Zr87": [5.87, 1.57, 2.38], "Zr88": [5.1, 5.24, 5.52], "Zr89": [5.41, 8.26, 4.19], "Zr90": [10.85, 6.29, 5.84], "Zr91": [1.23, 9.45, 3.61], "Zr92": [1.96, 9.71, 10.28], "Zr93": [7.88, 6.15, 3.91], "Zr94": [2.4, 4.1, 7.58], "Zr95": [9.0, 9.47, 4.52], "Zr96": [2.4, 5.25, 0.23], "Zr97": [5.48, 6.19, 1.32], "Zr98": [2.59, 6.54, 3.58], "Zr99": [8.26, 3.01, 4.91], "Zr100": [0.26, 1.38, 5.06], "Zr101": [9.49, 1.45, 2.2], "Zr102": [7.15, 8.35, 7.05], "Zr103": [4.1, 2.28, 10.67], "Zr104": [10.69, 7.28, 1.55], "Zr105": [8.44, 0.9, 7.16], "Zr106": [4.62, 9.93, 8.41], "Zr107": [5.67, 6.0, 8.92], "P108": [1.54, 2.87, 5.88]}}, "gap_in_hse06_ev": 4.98, "gap_in_r2scan_ev": 3.82, "levels": [{"charges": "+1/0", "above_valence_edge_in_hse06_ev": 3.83, "below_conduction_edge_in_hse06_ev": 1.15, "above_valence_edge_in_r2scan_ev": 2.89}, {"charges": "0/−1", "above_valence_edge_in_hse06_ev": 3.13, "below_conduction_edge_in_hse06_ev": 1.84, "above_valence_edge_in_r2scan_ev": 2.38}, {"charges": "+1/−1", "above_valence_edge_in_hse06_ev": 3.48, "below_conduction_edge_in_hse06_ev": 1.5, "above_valence_edge_in_r2scan_ev": 2.63}], "vertical_levels": [{"from_charge": "0", "to_charge": "+1", "above_valence_edge_in_hse06_ev": 1.5, "below_conduction_edge_in_hse06_ev": 3.48}, {"from_charge": "0", "to_charge": "−1", "above_valence_edge_in_hse06_ev": 4.08, "below_conduction_edge_in_hse06_ev": 0.9}, {"from_charge": "−1", "to_charge": "0", "above_valence_edge_in_hse06_ev": 2.15, "below_conduction_edge_in_hse06_ev": 2.82}], "u_by_charge_in_hse06_ev": {"0": -0.7}, "states_in_hse06": [{"charge": "+1", "unpaired_electrons": 0, "carriers": "on or beside the defect", "lowest_of_the_charges_tried_at_fermi_levels": "below 3.48 eV", "formation_energy_in_r2scan_ev": 3.56, "correction_included_in_hse06_ev": 0.16, "bonds_of_the_added_P": "O at 1.71, Zr at 2.53, Zr at 2.60, Zr at 2.74 Å", "new_bonds_between_anions": ["O4–P108 at 1.71 Å"], "unpaired_electrons_tried_in_either_method": [0, 2], "starts": {"HSE06": 1, "r²SCAN": 15}, "largest_force_ev_per_angstrom": 0.014, "relaxed_positions_of_atoms_that_moved_over_0.15_angstrom": {"O4": [1.14, 2.88, 8.0], "O10": [1.74, 6.0, 6.81], "O11": [10.05, 2.56, 3.86], "O12": [-0.09, 9.96, 5.23], "O53": [9.6, 3.29, 9.57], "O55": [1.79, 5.44, 9.41], "Zr73": [2.8, 7.77, 6.69], "Zr94": [2.69, 4.46, 7.72], "Zr100": [0.14, 1.25, 4.9], "P108": [0.93, 3.27, 6.35]}}, {"charge": "0", "unpaired_electrons": 1, "carriers": "on or beside the defect", "formation_energy_in_r2scan_ev": 6.45, "bonds_of_the_added_P": "Zr at 2.55, Zr at 2.57, Zr at 2.62, Zr at 3.09 Å", "atoms_with_most_spin": [{"atom": "P108", "spin": 0.66}], "unpaired_electrons_tried_in_either_method": [1], "starts": {"HSE06": 1, "r²SCAN": 12}, "largest_force_ev_per_angstrom": 0.016, "relaxed_positions_of_atoms_that_moved_over_0.15_angstrom": {"O4": [1.3, 2.98, 8.66], "O10": [1.68, 5.97, 6.85], "O11": [10.04, 2.56, 3.84], "Zr94": [2.55, 4.32, 7.78], "Zr100": [0.12, 1.27, 4.9], "P108": [0.91, 3.44, 6.0]}}, {"charge": "−1", "unpaired_electrons": 0, "lowest_of_the_charges_tried_at_fermi_levels": "above 3.48 eV", "formation_energy_in_r2scan_ev": 8.82, "correction_included_in_hse06_ev": 0.0, "bonds_of_the_added_P": "Zr at 2.51, Zr at 2.51, Zr at 2.57, Zr at 2.92, Zr at 3.19 Å", "unpaired_electrons_tried_in_either_method": [0], "starts": {"HSE06": 1, "r²SCAN": 8}, "largest_force_ev_per_angstrom": 0.034, "relaxed_positions_of_atoms_that_moved_over_0.15_angstrom": {"O4": [1.29, 2.98, 8.73], "O10": [1.71, 5.95, 6.75], "O11": [10.02, 2.52, 3.87], "O35": [1.72, 8.07, 5.02], "O40": [0.8, 5.85, 4.06], "O60": [2.08, 0.81, 4.39], "Zr90": [10.85, 6.09, 5.9], "Zr94": [2.49, 4.27, 7.71], "Zr100": [0.1, 1.28, 4.99], "P108": [0.9, 3.5, 5.85]}}]}